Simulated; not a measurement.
{"formula": "Sb2O2(SO4)", "space_group": "P2_12_12", "property": "second-order optical susceptibility", "method": {"name": "r²SCAN perturbation theory to third order, for the electrons at low frequency with the ions held, on the structure from r²SCAN+rVV10", "program": "The DFT code, with our own scripts for the figures over directions", "known_error": "In our tests on 17 crystals with gaps over 1.5 eV in r²SCAN, a main entry was typically 15% from the one measured with infrared light and at worst 3 times it, in NaNO₂, and small entries were far rougher."}, "notes": ["The response has local fields but no excitons, and keeps r²SCAN's own gap, which is about 4.5 eV on its k-mesh, though a mesh can miss the band edges.", "d is half of χ⁽²⁾, in Voigt's notation with x, y and z along a, b and c. Symmetry, and Kleinman's at low frequency, gives the entries that aren't listed, and all change sign in the inverted crystal.", "A powder's d is Kurtz and Perry's root mean square over orientations, which ignores phase matching. The largest d is a size, without its sign.", "Miller's ratio is the powder's d over the cube of the mean linear susceptibility.", "The values leave out spin–orbit coupling.", "The remaining notes are on the crystal's structure and ground state.", "The gap in r²SCAN+rVV10 is typically 20 to 30% too narrow, by our tests.", "With spin–orbit coupling a gap in r²SCAN+rVV10 is usually too narrow, so it needn't be nearer the real one than the gap without."], "structure": {"cell": {"a": 4.993, "b": 10.84, "c": 4.956}, "sites": [["Sb", "4c", 0.1338, 0.3143, 0.2059], ["S", "2a", 0, 0, 0.191], ["O", "4c", 0.0073, 0.7497, 0.8648], ["O", "4c", 0.0433, 0.1089, 0.3636], ["O", "4c", 0.239, 0.9824, 0.0154]], "relaxed_in": "r²SCAN+rVV10", "starting_structure": "a guess, made by putting other elements into another crystal's structure, and relaxing or resizing it with learned potentials"}, "values": {"powder_d_pm_per_V": 0.82, "largest_d_with_pump_and_harmonic_polarised_alike_pm_per_V": 1.12, "light_polarised_for_that_d": "at θ = 55° from z and φ = 45° from x", "d_pm_per_V": {"d14": 0.97}, "refractive_indices_for_light_polarised": {"along a": 1.93, "along b": 1.954, "along c": 1.811}, "miller_ratio_pm_per_V": 0.046}, "ground_state": {"method": "r²SCAN+rVV10", "program": "dft", "energy_above_hull_meV_per_atom": 0, "magnetic_order": "none"}, "run_times": {"this_property": ["r²SCAN DFPT Raman tensors and χ⁽²⁾ with their ground state (18 atoms, 32 k-points, further k-points of its own for the field's response): 45 s on 16 vCPUs (AMD EPYC)."]}}